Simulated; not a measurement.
{"formula": "NaBeInBr4", "space_group": "P2_1/m", "property": "relaxed structure and formation energy", "method": {"name": "r²SCAN+rVV10", "program": "dft"}, "notes": ["A learned potential took the relaxation's first steps, and DFT finished it. No distortion of lower symmetry was looked for, except any that an order of spins or orbitals brings, so the crystal may be unstable against one.", "The hull is built from a list of measured and predicted phases of these elements, in the same method. Most of those were relaxed by a learned potential and then loosely by DFT, which in a few left the potential's cell as it was.", "A label such as Br1 counts that element's sites, in the structure's order.", "The formation energy is relative to bcc Na, hcp Be, fcc In and solid Br₂.", "Our list of phases has no other structure of this formula, so none was compared.", "The gap of a halide in r²SCAN+rVV10 is typically 25 to 35% too narrow, by our tests."], "values": {"formation_energy_eV_per_atom": -1.208, "energy_above_hull_meV_per_atom": 11, "cohesive_energy_eV_per_atom": 3.15, "band_gap_eV": 3.48, "gap_is_direct": false, "least_direct_gap_eV": 4.03, "density_g_per_cm3": 3.98, "volume_Å3_per_atom": 27.8, "magnetic_order": "none", "dimensions_of_bonding": 3, "is_polar": false, "nearest_neighbours_Å": {"Be–Br": 2.18, "Na–Br": 2.91, "In–Br": 3.22}, "neighbours": {"Na": "8 Br (6 at 2.91 to 3.08 and 2 at 3.72 Å) and 2 Be at 3.49 and 3.53 Å [1 more Br at 4.07 Å]", "Be": "4 Br (1 at 2.18, 1 at 2.19 and 2 at 2.20 Å) [BeBr₄ tetrahedron, angles 105 to 112°]", "In": "8 Br at 3.22 to 3.65 Å [1 more Br at 4.16 Å]", "Br1": "1 Be at 2.18 Å, 3 Na (1 at 2.91 and 2 at 3.72 Å) and 1 In at 3.22 Å", "Br2": "1 Be at 2.19 Å, 1 Na at 2.99 Å and 3 In (1 at 3.44 and 2 at 3.65 Å)", "Br3": "1 Be at 2.20 Å, 2 Na at 3.06 and 3.08 Å and 2 In at 3.30 and 3.39 Å"}, "shortest_distances_of_other_pairs_Å": {"Be–In": 3.78}, "lowest_mixture_of_other_formulas": [{"formula": "BeIn2Br4", "space_group": "P2_1", "share_of_atoms": 0.5, "formation_energy_eV_per_atom": -0.92, "structure_is_by_analogy": true}, {"formula": "Na2BeBr4", "space_group": "Pnma", "share_of_atoms": 0.5, "formation_energy_eV_per_atom": -1.518, "structure_is_by_analogy": true}], "energy_above_that_mixture_meV_per_atom": 11}, "structure": {"cell": {"a": 6.68, "b": 7.064, "c": 8.71, "beta": 108.71}, "sites": [["Na", "2e", 0.2316, 0.25, 0.0559], ["Be", "2e", 0.7901, 0.25, 0.1884], ["In", "2e", 0.259, 0.25, 0.5736], ["Br", "2e", 0.5902, 0.25, 0.9356], ["Br", "2e", 0.607, 0.25, 0.356], ["Br", "4f", -0.001, 0.5033, 0.7665]], "relaxed_in": "r²SCAN+rVV10", "before_relaxation": {"source": "a calculated one from the Alexandria database", "space_group": "P2_1/m", "cell": {"a": 6.962, "b": 7.266, "c": 8.801, "beta": 107.94}, "sites": [["Na", "2e", 0.2355, 0.25, 0.0556], ["Be", "2e", 0.7807, 0.25, 0.1865], ["In", "2e", 0.2585, 0.25, 0.5751], ["Br", "2e", 0.5918, 0.25, 0.9364], ["Br", "2e", 0.598, 0.25, 0.35], ["Br", "4f", 0.0152, 0.5089, 0.7678]]}}, "notes_on_the_results": {"notes": ["Through its 8 Br, Na shares faces with 2 In, edges with 4 Na, 4 Be and 2 In, and corners with 2 Na and 4 In. Through its 4 Br, Be shares edges with 4 Na and 3 In, and corners with 2 In. Through its 8 Br, In shares faces with 2 Na, edges with 2 Na, 3 Be and 4 In, and corners with 4 Na, 2 Be and 2 In.", "No moments survive from a start with parallel spins.", "The band gap is indirect, from a point near k = (0, 0.38, 0.5) to Γ. The least direct gap lies at a point near k = (0.01, 0.39, 0.49). Here k is in the reciprocal axes of the conventional cell."], "on_the_method": {"known_error": "On compounds with a large volume per atom in our tests, it missed measured formation enthalpies by 0.06 eV per atom and volumes by 1.7% on average. Its competing phases and elements may have used any of our builds. Put on one zero, their energies agreed within 0.13 meV per atom in nine of ten, but about one magnetic run in fifty ended in another state."}}, "run_times": {"relaxation_and_ground_state": ["The learned potential PET-MAD, first guess at the structure, which DFT may not use (14 atoms): 17 s on 4 vCPUs (AMD EPYC).", "r²SCAN+rVV10 single point (14 atoms, 24 k-points, spin-polarised): 13 s on 4 vCPUs (AMD EPYC).", "r²SCAN+rVV10 relaxation, 2 runs (14 atoms): 9 s (96 k-points, 2 steps) and 14 s (24 k-points, 7 steps) on 16 vCPUs.", "r²SCAN+rVV10 single point with band energies, 3 runs (14 atoms, 24 k-points): from 6 s (bands at 34 k-points) to 13 s (bands at 85 k-points) on 16 vCPUs (Intel Xeon), summing to 31 s.", "Together these used 16 vCPU-minutes."]}}